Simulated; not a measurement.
{"formula": "Ba5Sr24", "space_group": "R3m", "property": "orbital make-up of the electronic states", "method": {"name": "r²SCAN, with Löwdin's projections of the states", "program": "our DFT code", "known_error": "In our tests on 61 crystals, our DFT code and VASP agreed within 0.05 eV on a centre and 1 point on a share nine times in ten, but another choice of orbitals often changes a share by 10 to 60% of itself, and typically moves a centre by 0.1 eV, or by 0.3 for an early metal's d and 0.7 for a metal's p."}, "notes": ["Our DFT code projects the states on free atoms' orbitals, made orthogonal by Löwdin's method, and our own script averages over energy, so counts and shares are approximate.", "A shell's centre is the mean energy of the middle 80% of its filled states, over all its element's atoms, and its marks are the means around their 10% and 90% points. Its count includes its share of the bonds, so a formally empty shell has one too.", "Energies are from the Fermi level, and states are counted down to −17 eV. A shell may have gaps between its marks, so its centre is a mean and needn't be a level. Weight in a distant band can pull a mark far out, and the centre too.", "Densities of states are of both spins, and are converged to about 5%, except beside narrow peaks and in dips. Those at the Fermi level are averaged over about 0.1 eV, so beside a steep edge they take in its tail.", "The rest of the states lies in shells that aren't named, such as most elements' outer s, or in no orbital, as between the atoms. Most metals' empty p shells aren't projected on, so their neighbours' counts and shares take in part of that weight.", "The empty d shells of Ba and Sr are projected on for the shares, and not for the counts.", "The d shells of Ba and Sr are wide enough to take in part of the neighbours' states, so their weight at the Fermi level can be too high.", "These states are calculated without spin–orbit coupling, which would split Ba 5p."], "caution": "The crystal's structure or ground state is in some doubt; see the notes after the results.", "structure": {"cell": {"a": 21.422, "c": 13.155}, "sites": [["Ba", "3a", 0, 0, 0], ["Ba", "3a", 0, 0, 0.357], ["Ba", "9b", 0.1229, 0.8771, 0.874], ["Sr", "9b", 0.104, 0.896, 0.4885], ["Sr", "9b", 0.199, 0.801, 0.1156], ["Sr", "9b", 0.2055, 0.7945, 0.6006], ["Sr", "9b", 0.2694, 0.7306, 0.3563], ["Sr", "18c", 0.0019, 0.1903, 0.1826], ["Sr", "18c", 0.0465, 0.3608, 0.3593]], "relaxed_in": "r²SCAN", "starting_structure": "a calculated one from the Alexandria database"}, "values": {"filled_shells": {"Ba 5p": {"electrons_per_atom": 6.0, "centre_eV": -14.79, "lower_mark_eV": -14.9, "upper_mark_eV": -14.7}}, "states_at_the_fermi_level_per_eV_per_atom": 0.91, "mean_states_per_eV_per_atom_in_ranges_from_the_fermi_level": {"−1.5 to 0 eV": 0.89, "−0.3 to 0 eV": 0.92, "0 to 0.3 eV": 1.24, "0 to 1.5 eV": 1.87}, "shares_at_the_fermi_level_percent": {"Sr 4d": 66, "Ba 5d": 15, "the rest": 19}, "states_at_the_fermi_level_per_eV_per_atom_of_its_element": {"Ba 5d": 0.81, "Sr 4d": 0.72}}, "ground_state": {"method": "r²SCAN", "program": "our DFT code", "energy_above_hull_meV_per_atom": 27, "magnetic_order": "ferrimagnetic", "kind_of_order_is_decided_in_this_method": false}, "notes_on_the_results": {"notes": ["Within 1.5 eV of the Fermi level the density of states, per eV and atom and averaged over about 0.1 eV, is highest (2.39) at +1.30 eV. Within 1.5 eV of the Fermi level it is lowest (0.60) at the lower end of that range.", "The remaining notes are on the crystal's structure and ground state.", "The crystal's relaxation began in space group I-43m with 29 atoms in the primitive cell, and didn't keep that symmetry.", "The magnetic order is undecided, since a rougher run with opposed spins, which are slight within the atomic spheres, ended near or below parallel spins and wasn't followed up. DFT often gives a metal weak moments that the real one lacks, so this one's may not be real."]}, "run_times": {"this_property": ["Our DFT code, r²SCAN single point with density of states, 2 runs (29 atoms, 4×4×4 k-mesh, 6×6×6 k-mesh for the density of states, spin-polarised): 52 to 61 min each on 16 vCPUs (Intel Xeon).", "Our DFT code, r²SCAN single point with density of states, 2 runs (29 atoms, 4×4×4 k-mesh, 6×6×6 k-mesh for the density of states, spin-polarised): 61 to 86 min each on 32 vCPUs (Intel Xeon).", "Together these used 109 vCPU-hours.", "Of these, the runs added for the analysis of the shells (methods run: r²SCAN) used 60 vCPU-hours.", "Of these, the runs added for the analysis of the Fermi level (methods run: r²SCAN) used 49 vCPU-hours.", "A calculation may also rest on runs that weren't added for it."]}}